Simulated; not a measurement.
{"formula": "Pd2Pt4In2B", "space_group": "I4/mmm", "property": "Bader charges", "method": {"name": "r²SCAN, with Bader's analysis of the density", "program": "our DFT code", "known_error": "In our tests on over 100 crystals, our DFT code's and VASP's mean charges of an element differed by 0.01 e in the median, and by about 0.3 e at most, in perchlorates, where our DFT code's match a calculation with all the electrons."}, "notes": ["A Bader charge is not an oxidation state: in a salt it's usually smaller, and in an alloy it also counts how the atoms share the space.", "Our own script averages the atoms' charges, and gives any maximum of the density on a bond between two like atoms of a non-metal or metalloid to those atoms.", "Electrons between the atoms, as in an electride, count as an atom's unless the density has a maximum there.", "The values leave out spin–orbit coupling."], "values": {"mean_charges_e": {"Pd": -0.17, "Pt": -0.54, "In": 1.02, "B": 0.47}, "mean_basin_volumes_Å3": {"Pd": 15.6, "Pt": 18.2, "In": 14.4, "B": 5.2}}, "structure": {"cell": {"a": 5.742, "c": 8.378}, "sites": [["Pd", "4e", 0, 0, 0.2555], ["Pt", "8h", 0.2556, 0.2556, 0], ["In", "4d", 0, 0.5, 0.25], ["B", "2a", 0, 0, 0]], "relaxed_in": "r²SCAN", "starting_structure": "a calculated one from the Alexandria database"}, "ground_state": {"method": "r²SCAN", "program": "our DFT code", "energy_above_hull_meV_per_atom": 0, "magnetic_order": "none"}, "run_times": {"this_property": ["Our DFT code, r²SCAN single point with Bader charges (9 atoms, 576 k-points): 34 s on 4 vCPUs (AMD EPYC)."]}}